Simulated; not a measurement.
{"formula": "Mg6ZnBi", "space_group": "Amm2", "property": "plasma frequency and Fermi velocity", "method": {"name": "r²SCAN", "program": "The DFT code and BoltzTraP2 26.3.1", "known_error": "In our tests on 28 metals, its plasma frequencies missed the measured ones by 13% in the median and were mostly too high, most of all in the magnets Fe and FeSn, at 1.7 and 2.6 times the measured."}, "notes": ["BoltzTraP2 interpolated the bands from 1302 irreducible k-points. The sums over the Fermi surface are at 300 K, without spin–orbit coupling. The plasma frequency is Drude's, unscreened. All electrons are taken to have one mean free path λ, which isn't calculated. Correlations that make electrons heavier are left out."], "values": {"plasma_frequency_eV": 5.53, "rms_fermi_velocity_1e5_m_per_s": 8.32, "resistivity_times_mean_free_path_1e-16_ohm_m2": 14.1, "lowest_plasma_frequency_eV": 4.94, "highest_plasma_frequency_eV": 6.14, "resistivity_times_mean_free_path_along_best_axis_1e-16_ohm_m2": 11.8, "resistivity_times_mean_free_path_along_worst_axis_1e-16_ohm_m2": 16.9}, "structure": {"cell": {"a": 5.035, "b": 6.596, "c": 10.745}, "sites": [["Mg", "2a", 0, 0, 0], ["Mg", "2a", 0, 0, 0.4972], ["Mg", "4d", 0, 0.2307, 0.2495], ["Mg", "4e", 0.5, 0.2493, 0.0747], ["Zn", "2b", 0.5, 0, 0.3318], ["Bi", "2b", 0.5, 0, 0.823]], "relaxed_in": "r²SCAN", "starting_structure": "a calculated one from the Alexandria database"}, "ground_state": {"method": "r²SCAN", "program": "dft", "energy_above_hull_meV_per_atom": 125, "magnetic_order": "none"}, "notes_on_the_results": {"notes": ["The plasma frequency is 6.14 eV along a, 5.44 along c and 4.94 along b, with a root mean square of 5.53. On their own k-mesh, these sums have 0.38 states per eV and atom at the Fermi level.", "The resistivity times λ is 11.8 × 10⁻¹⁶ Ω m² along a, 14.7 along c and 16.9 along b, with a harmonic mean of 14.1.", "The remaining notes are on the crystal's structure and ground state.", "Another structure of this formula, one from the Materials Project in space group Amm2 too but with its atoms arranged differently, lies 6 meV per atom below the crystal."]}, "run_times": {"this_property": ["r²SCAN single point with band energies (8 atoms, 240 k-points, bands at 80 k-points): 38 s on 4 vCPUs (Intel Xeon).", "r²SCAN single point with band energies, 6 runs (8 atoms, 240 k-points): from 14 s (bands at 483 k-points) to 26 s (bands at 320 k-points) on 16 vCPUs, summing to 2.0 min.", "BoltzTraP2, band interpolation and Boltzmann transport, 4 runs (8 atoms, 6 bands): from 11 s (80 irreducible k-points) to 24 s (1,302 irreducible k-points) on 4 vCPUs (AMD EPYC), summing to 61 s.", "Together these used 39 vCPU-minutes."]}}